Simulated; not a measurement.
{"formula": "Ag2CuSnSe3S", "space_group": "Cm", "property": "optical response and colour of a metal", "method": {"name": "r²SCAN+rVV10", "program": "dft", "known_error": "In our tests on 21 metals, its reflectance near 633 nm missed the measured one by 4 percentage points in the median, but by 19 to 28 in copper, TiN and AuAl₂, and in an earlier test by 38 in VN."}, "notes": ["The spectrum is that of independent particles, without local fields or spin–orbit coupling. The free electrons' damping isn't calculated, but taken as 0.1 eV. The transitions between bands are smeared by 0.1 eV, and their lifetimes, which would smooth peaks and dips, are left out.", "A reflectance is a flat surface's at normal incidence, and the colour is that of its mirror reflection in daylight. They and ε are means over polarisations. The film is free-standing and has that mean ε, and the sunlight is AM1.5G. The sphere is far smaller than the wavelength, and a value for a range is a mean over photon energy. The dip is the lowest clear local minimum from 390 to 750 nm, and its place is only rough.", "r²SCAN+rVV10 puts the filled d bands of Ag too high, so any transitions from them begin too low, in a true metal by some tenths of an eV.", "The lowest plasmon is taken as the first energy at which ε₁ rises through zero with an ε₂ under 2, or under 5 if that zero is sharp. The strongest peak of energy loss can lie far higher."], "structure": {"cell": {"a": 7.797, "b": 7.992, "c": 7.308, "beta": 122.24}, "sites": [["Ag", "4b", 0, 0.2336, 0], ["Cu", "2a", 0.4792, 0, 0.4807], ["Sn", "2a", 0.9932, 0, 0.4888], ["Se", "2a", 0.6059, 0, 0.2463], ["Se", "4b", 0.1088, 0.2664, 0.7221], ["S", "2a", 0.1392, 0, 0.2648]], "relaxed_in": "r²SCAN+rVV10", "starting_structure": "a calculated one from the Open Quantum Materials Database"}, "values": {"unscreened_plasma_energy_of_free_electrons_eV": 2.29, "least_unscreened_plasma_energy_over_polarisations_eV": 2.16, "polarisation_of_plasmon_and_onset": "in the direction in which the crystal conducts best", "lowest_plasmon_eV": 1.34, "interband_onset_eV": null, "width_of_clear_window_above_plasmon_eV": 0.0, "reflectance_percent": {"450 nm": 19, "550 nm": 20, "633 nm": 26, "650 nm": 26}, "permittivity_at_633_nm": {"ε1": 4.7, "ε2": 5.6}, "dip_in_reflectance": {"wavelength_nm": 500, "reflectance_percent": 17}, "interband_ε2": {"0.5 eV": 17, "0.75 eV": 11, "1 eV": 5.3, "1.25 eV": 1.5, "1.5 eV": 1.8, "2 eV": 5.4, "3 eV": 2.5, "5 eV": 7.4}, "colour_CIELAB": {"L*": 53, "a*": 7, "b*": 4, "C*": 8}, "sunlight_absorbed_by_an_opaque_piece_percent": 71, "daylight_through_a_10_nm_film_percent": 65, "width_of_hyperbolic_range_eV": 0.07, "absorption_of_a_small_sphere_in_water_um2_per_um3": {"400 to 700 nm": 11, "700 to 1350 nm": 12}, "mean_interband_ε2_from_800_to_2500_nm": 6.2}, "ground_state": {"method": "r²SCAN+rVV10", "program": "dft", "energy_above_hull_meV_per_atom": 48, "magnetic_order": "none"}, "notes_on_the_results": {"notes": ["The free electrons' plasma energy is 2.29 eV (2.4 at 22° from a, 2.3 at 54° from c and 2.2 along b). The plasmon is given for light polarised in the direction in which the crystal conducts best. With the transitions between bands, the lowest plasmon lies at 1.34 eV, where that polarisation's ε₁ rises through zero and ε₂, with the free electrons' part, is 1.4.", "Up to 8 eV, the mean ε₂ of the transitions between bands has local peaks of 5.6 at 2.0 eV, 6.6 at 4.0 eV and 7.3 at 4.9 eV. For light polarised in the direction in which the crystal conducts best, the ε₂ of the transitions between bands is already over 1 at 0.3 eV, the lowest energy that is looked at, so no onset is given. It is over 1 at the plasmon, so no clear window, in which it would stay under 1, opens there.", "At 633 nm, depending on the polarisation, the reflectance runs from 21 to 31%, a contrast of 10 points.", "Between 0.5 and 5 eV, a small sphere of it in water absorbs with its most prominent peak at 1.22 eV, where its cross-section for each volume is 23 μm² per μm³ and ε is −3.1 + 2.4i for the polarisation that absorbs most. By 5 eV that cross-section has risen further, to 35. The sphere's plasmon needs ε₁ near −3.5 and a small ε₂.", "From 1.20 eV to 1.27 eV the crystal is hyperbolic: ε₁ is negative for one polarisation and positive for another, and in both larger in size than ε₂. The loss matters least at 1.21 eV, where ε is −3.4 + 2.5i along a and 2.1 + 1.5i perpendicular to the ab plane. Its lower end is set by the positive ε₁, and just beyond it ε is 1.6 + 1.7i perpendicular to the ab plane. Its upper end is set by the negative ε₁, and just beyond it ε is −1.7 + 1.9i along a."]}, "run_times": {"this_property": ["r²SCAN+rVV10 single point with independent-particle optics (8 atoms, 360 k-points, 117 bands, k·p interpolation between the k-points): 63 s on 16 vCPUs (AMD EPYC)."]}}